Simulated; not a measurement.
{"formula": "Fr2FeF6", "space_group": "I4/mmm", "property": "magnetocrystalline anisotropy and orbital moments", "method": {"name": "r²SCAN with spin–orbit coupling, in the projected form, by second variation", "program": "dft", "known_error": "Our tests hardly cover such a crystal, and so don't give its error. r²SCAN has no unique form for spins that can tilt. On 60 random magnets with small cells, in the DFT code but with older PAW data and coarser k-meshes, the spin–orbit part in its multicollinear form, which we trust less, differed from the projected form's by a median of 21%, and had the other sign for 6. In the projected form, second variation came within 10% of self-consistent runs for 56 of the 58 of those that had both."}, "notes": ["These values belong to the calculated collinear order, which may well not be the real one, and another order would have others.", "With so heavy an element, second variation can be a third off a self-consistent result.", "None of the insulators with first-row d³ or high-spin d⁵ ions that we set against measurement had a measured anisotropy over 0.3 meV per magnetic atom. Where the calculated one was larger, PBE and r²SCAN have differed by as much as a factor of two or three.", "An element's sites are numbered as they come in the structure.", "The remaining notes are on the crystal's structure and ground state.", "Nearly all the compounds of Fr from which the hull is built are copies of like elements' compounds, so a missing competing phase is likelier than usual.", "In our tests on five chlorides and bromides, the gap in r²SCAN with a U was up to 1.5 eV too narrow. We have tested no fluoride, whose gap may be several eV too narrow.", "r²SCAN+U can choose the wrong magnetic order, or give one to a crystal that really has none.", "With a U, an order of the d orbitals can distort a crystal far more than it really does."], "caution": "Some of these results are doubtful; see the notes after them.", "structure": {"cell": {"a": 6.638, "c": 8.746}, "sites": [["Fr", "4d", 0, 0.5, 0.25], ["Fe", "2a", 0, 0, 0], ["F", "4e", 0, 0, 0.2023], ["F", "8h", 0.2007, 0.2007, 0]], "relaxed_in": "r²SCAN+U (U = 2.5 eV on Fe)", "starting_structure": "a guess, made by putting other elements into another crystal's structure, with its cell estimated from like compounds, by learned potentials and a fit to DFT's volumes"}, "values": {"anisotropy_constant_MJ_per_m3": -0.95, "anisotropy_energy_meV_per_magnetic_atom": -1.1, "easy_plane_at_right_angles_to": "c", "direction_is_clear_of_the_known_error": null, "field_that_turns_it_out_of_the_plane_T": 9.9, "spin_magnetisation_T": 0.24, "orbital_moments_μB": {"spins along c": {"Fe": 0.02, "F1": 0.0}, "spins along a": {"Fe": 0.0, "F1": 0.003}}}, "ground_state": {"method": "r²SCAN+U", "program": "dft", "energy_above_hull_meV_per_atom": 0, "magnetic_order": "ferromagnetic", "kind_of_order_is_decided_in_this_method": false}, "notes_on_the_results": {"notes": ["These values may be far off, even in sign, since it is an insulator whose Fe has 4 of one spin's d orbitals, and none of the other's, over 80% full.", "Spin–orbit coupling is added to the collinear state by second variation. In r²SCAN the spin moments within atomic spheres are Fe 3.12, F2 0.12 μB. This calculation leaves out the U, so its moments and gap differ from the ground state's. Without spin–orbit coupling, and on a rough k-mesh, the gap is about 0.6 eV.", "The spins come out lying in the plane at right angles to c. Along c they cost 1.15 meV per magnetic atom more, so K = −0.95 MJ/m³.", "In meV per magnetic atom, the energy along a less that along c is made of −1.13 from spin–orbit coupling in second variation and −0.01 from the dipolar fields between the atoms (without a sample's shape). Half the change in each element's spin–orbit energy is Fr −0.07, Fe −1.27, F +0.20. That splits what two elements cause together equally between them, and would add up to the first part if second order were exact.", "Orbital moments are means over a site's atoms, projected on orthogonalised (Löwdin) atomic orbitals, in second variation, and positive where parallel to the atom's spin.", "As a magnet it has no easy axis, and so no magnetic hardness.", "The dipolar part is summed over the spin density of the run without spin–orbit coupling. It leaves out each atom's field on itself, taking an atom to be all the points that lie nearest to it. With touching spheres as the atoms, it would be −0.02 meV per magnetic atom, in place of −0.01.", "In its projected form, r²SCAN sees the spin density only along the direction that is being tested, so a tilt of the spins away from that direction has no exchange field.", "The finest k-mesh has 600 points, with a smearing of 0.05 eV. The directions are compared by their free energies at that smearing. The PAW data and the cutoff, of 627 eV, are the defaults of the DFT code.", "The anisotropy is for 0 K, and includes the dipolar energy. We haven't tested the orbital moments against measurements. The anisotropy belongs to the distorted crystal, and can be quite different in space group Fm-3m, with which the relaxation began.", "The remaining notes are on the crystal's structure and ground state.", "The crystal's relaxation began in space group Fm-3m with 9 atoms in the primitive cell, and didn't keep that symmetry.", "The magnetic order is undecided, since the lowest states are too close to rank with confidence."]}, "run_times": {"this_property": ["r²SCAN single point (9 atoms, 75 k-points, spin-polarised): 9 s on 4 vCPUs (Intel Xeon).", "NumPy and SciPy, dipolar sum over the spin density: 7 s on 4 vCPUs (Intel Xeon).", "r²SCAN single point with force-theorem magnetic anisotropy, continued from the converged state (9 atoms, 75 k-points, 600-point k-mesh for the non-self-consistent bands, spin-polarised): 60 s on 4 vCPUs (Intel Xeon).", "Together these used 5.1 vCPU-minutes."]}}